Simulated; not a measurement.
{"formula": "YMnCoSi2", "space_group": "I-4m2", "property": "relaxed structure and formation energy", "method": {"name": "r²SCAN", "program": "dft", "known_error": "On magnetic metals in our tests, it missed measured formation enthalpies by 0.08 eV per atom and volumes by 2% on average. Its competing phases and elements may have used any of our builds. Put on one zero, their energies agreed within 0.13 meV per atom in nine of ten, but about one magnetic run in fifty ended in another state."}, "notes": ["A learned potential took the relaxation's first steps, and DFT finished it. No distortion of lower symmetry was looked for, except any that an order of spins or orbitals brings, so the crystal may be unstable against one.", "The hull is built from a list of measured and predicted phases of these elements, in the same method. Most of those were relaxed by a learned potential and then loosely by DFT, which in a few left the potential's cell as it was.", "In our tests the cohesive energies of 22 transition metals missed by 0.4 eV per atom on average, and a compound carries its elements' errors in proportion.", "The states at the Fermi level are averaged over about 0.1 eV.", "Our list of phases has no other structure of this formula, so none was compared.", "r²SCAN puts the magnetic metals Cr, Fe and Co too low in energy beside many of their compounds, so one that has been made can seem unstable, most of all where that element is among its competing phases. In our tests, the formation energies of CoSb, Co₂P, Zr₂Co, HfCo₂, FeGe, FeSi and Cr₃Si lay about 0.1 to 0.2 eV per atom above measured ones, but those of Pt's alloys with Cr or Fe (CrPt₃, FePt, FePt₃ and Fe₃Pt) lay about as far below.", "r²SCAN can give a metal moments that are too large, or that the real one lacks, and can choose the wrong order."], "caution": "Some of these results are doubtful; see the notes after them.", "values": {"formation_energy_eV_per_atom": -0.673, "energy_above_hull_meV_per_atom": 22, "cohesive_energy_eV_per_atom": 4.96, "band_gap_eV": 0.0, "states_at_fermi_level_per_eV_per_atom": 0.52, "unenhanced_sommerfeld_coefficient_mJ_per_K2_per_mol_of_atoms": 1.23, "density_g_per_cm3": 5.59, "volume_Å3_per_atom": 15.39, "magnetic_order": "ferromagnetic", "kind_of_order_is_decided_in_this_method": false, "net_moment_μB_per_formula_unit": 3.47, "dimensions_of_bonding": 3, "is_polar": false, "nearest_neighbours_Å": {"Co–Si": 2.36, "Mn–Si": 2.36, "Y–Si": 3.0}, "neighbours": {"Y": "8 Si at 3.00 Å, 4 Mn at 3.20 Å and 4 Co at 3.20 Å", "Mn": "4 Si at 2.36 Å, 4 Co at 2.75 Å and 4 Y at 3.20 Å", "Co": "4 Si at 2.36 Å, 4 Mn at 2.75 Å and 4 Y at 3.20 Å", "Si": "2 Mn at 2.36 Å, 2 Co at 2.36 Å, 1 Si at 2.42 Å and 4 Y at 3.00 Å"}, "shortest_distances_of_other_pairs_Å": {"Y–Y": 3.89, "Mn–Mn": 3.89, "Co–Co": 3.89}, "lowest_mixture_of_other_formulas": [{"formula": "YCo2Si2", "space_group": "I4/mmm", "share_of_atoms": 0.5, "formation_energy_eV_per_atom": -0.76, "structure_is_from": "the Materials Project"}, {"formula": "YMn2Si2", "space_group": "I4/mmm", "share_of_atoms": 0.5, "formation_energy_eV_per_atom": -0.631, "structure_is_from": "the Materials Project"}], "energy_above_that_mixture_meV_per_atom": 22}, "structure": {"cell": {"a": 3.889, "c": 10.178}, "sites": [["Y", "2a", 0, 0, 0], ["Mn", "2c", 0, 0.5, 0.25], ["Co", "2d", 0, 0.5, 0.75], ["Si", "4e", 0, 0, 0.3813]], "relaxed_in": "r²SCAN", "before_relaxation": {"source": "a calculated one from the Open Quantum Materials Database", "space_group": "I-4m2", "cell": {"a": 3.925, "c": 9.911}, "sites": [["Y", "2a", 0, 0, 0], ["Mn", "2c", 0, 0.5, 0.25], ["Co", "2d", 0, 0.5, 0.75], ["Si", "4e", 0, 0, 0.3745]]}}, "notes_on_the_results": {"notes": ["The formation energy is relative to hcp Y (ferromagnetic in r²SCAN, unlike the real metal; the moments lower that metal by about 40 meV per Y atom), antiferromagnetic δ-Mn (lower in r²SCAN than its usual form), ferromagnetic fcc Co (lower in r²SCAN than its usual form) and diamond Si.", "The magnetic order is undecided, since the lowest states are too close to rank with confidence."]}, "run_times": {"relaxation_and_ground_state": ["The learned potential PET-OMat, first guess at the structure, which DFT may not use (5 atoms): 12 s on 4 vCPUs (AMD EPYC).", "r²SCAN single point, 11 runs: from 7 s (5 atoms, 576 k-points, light settings) to 34 s (10 atoms, 288 k-points, spin-polarised, light settings) on 4 vCPUs (AMD EPYC), summing to 3.4 min.", "r²SCAN single point, 5 runs (spin-polarised): from 13 s to 21 s (both of those: 10 atoms, 588 k-points) on 16 vCPUs (AMD EPYC), summing to 84 s.", "r²SCAN relaxation, 3 runs (5 atoms, 512 k-points): from 10 s (2 steps) to 31 s (spin-polarised, 6 steps) on 4 vCPUs, summing to 66 s.", "r²SCAN relaxation, 3 runs (10 atoms, spin-polarised): from 15 s (256 k-points, 5 steps) to 26 s (240 k-points, 6 steps) on 16 vCPUs (AMD EPYC), summing to 57 s.", "r²SCAN single point with band energies (5 atoms, 1,176 k-points, bands at 284 k-points, spin-polarised): 13 s on 16 vCPUs (AMD EPYC).", "Together these used 60 vCPU-minutes."]}}